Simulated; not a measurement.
{"formula": "C6H14N8O4S2", "space_group": "C2/c", "property": "band gap", "method": {"name": "HSE06, without phonons or spin–orbit coupling, but for the values that name the coupling", "program": "dft", "known_error": "In our tests on crystals of molecules or rare-gas atoms, HSE06's gap was 2 to 4.6 eV narrower than our G₀W₀'s and 3.8 narrower than one measured band gap, though 0.3 above one edge of absorption."}, "notes": ["HSE06's band edges were sought on its k-mesh, at points where the ground state's bands lie at or near their edges, and where its own levels pointed to a narrower gap. So a place that symmetry doesn't fix is usually taken from those bands, and is only rough.", "Coordinates of k are in the reciprocal axes of the conventional cell."], "values": {"band_gap_eV": 4.57, "gap_type": "indirect", "valence_top_at": "zone-boundary point k = (0.5, 0.5, 0)", "conduction_bottom_at": "zone-boundary point k = (0.5, 0.5, −0.5)", "least_direct_gap_eV": 4.62, "least_direct_gap_at": "near k = (0.37, 0.55, 0.31)", "band_gap_with_spin_orbit_eV": 4.57}, "structure": {"cell": {"a": 10.229, "b": 12.028, "c": 10.678, "beta": 98.17}, "sites": [["C", "8f", 0.0845, 0.1743, 0.0724], ["C", "8f", 0.1354, 0.3756, 0.1011], ["C", "8f", 0.2334, 0.3102, 0.5194], ["H", "8f", 0.0578, 0.0089, 0.1059], ["H", "8f", 0.0856, 0.346, 0.9156], ["H", "8f", 0.1208, 0.0888, 0.2382], ["H", "8f", 0.1301, 0.4876, 0.9606], ["H", "8f", 0.1587, 0.2542, 0.2354], ["H", "8f", 0.1846, 0.4234, 0.283], ["H", "8f", 0.1936, 0.4711, 0.6669], ["O", "8f", 0.1737, 0.3717, 0.4354], ["O", "8f", 0.2323, 0.1629, 0.3668], ["N", "8f", 0.0908, 0.0834, 0.1435], ["N", "8f", 0.1157, 0.4053, 0.9814], ["N", "8f", 0.1244, 0.2683, 0.1408], ["N", "8f", 0.1682, 0.45, 0.1913], ["S", "8f", 0.0324, 0.17, 0.9155]], "relaxed_in": "r²SCAN+rVV10", "starting_structure": "a calculated one from the Materials Cloud three-dimensional crystals database, as copied in the data set Massive Atomic Diversity"}, "ground_state": {"method": "r²SCAN+rVV10", "program": "dft", "energy_above_hull_meV_per_atom": 60, "band_gap_eV": 3.66, "magnetic_order": "none"}, "notes_on_the_results": {"notes": ["At their nearest, the two edges' k-points lie 0.30 Å⁻¹ apart.", "Spin–orbit coupling doesn't change the gap in r²SCAN on this structure, and so is taken not to change HSE06's."]}, "run_times": {"this_property": ["HSE06 single point with band energies (68 atoms, 8 k-points, bands at 5 k-points): 37 s on 16 vCPUs (AMD EPYC).", "r²SCAN single point, 2 runs (68 atoms): 7 s (18 k-points) and 13 s (63 k-points) on 16 vCPUs (AMD EPYC).", "r²SCAN single point with band energies, 4 runs (68 atoms, 18 k-points): from 11 s (bands at 15 k-points) to 25 s (bands at 60 k-points) on 16 vCPUs (AMD EPYC), summing to 73 s.", "r²SCAN+SOC single point with band energies (68 atoms, 18 k-points, with a search for the band edges over many further k-points): 26 s on 16 vCPUs (AMD EPYC).", "Together these used 42 vCPU-minutes.", "Of these, the runs added for a study of the band edges with spin–orbit coupling (methods run: r²SCAN, r²SCAN+SOC) used 32 vCPU-minutes.", "A calculation may also rest on runs that weren't added for it."]}}